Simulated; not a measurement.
{"formula": "C12H15ClO3S", "space_group": "C2", "property": "refractive index and optical absorption", "method": {"name": "r²SCAN+rVV10 by independent particles, moved to HSE06's gap, without excitons, local fields, phonons or spin–orbit coupling", "program": "dft", "known_error": "In our tests on three crystals of molecules or rare-gas atoms the refractive index was 6 to 9% too high, partly because their relaxed cells are denser than the measured ones."}, "notes": ["Local fields, which are strong in a molecule or a molecular ion, would lower the index most along its bonds, and can halve the birefringence, though they hardly changed a carbonate's.", "The onsets rest on HSE06's gap, which is too narrow in such crystals, and leave out excitons, which lower a real edge and so take back much of that error, or reverse it. In our two tests, that gap lay 0.3 and 0.4 eV above the measured edge of absorption.", "The remaining notes are on the crystal's structure and ground state.", "In a crystal of molecules, the gap in r²SCAN+rVV10 was typically 35 to 45% narrower than by G₀W₀ in our tests."], "values": {"refractive_index_at_long_wavelengths": 1.71, "electronic_permittivity": 2.92, "refractive_index_at_589_nm": 1.74, "refractive_index_at_589_nm_by_polarisation": {"at 31° from c": 1.62, "along b": 1.74, "at 35° from a": 1.86}, "birefringence_at_long_wavelengths": 0.212, "birefringence_at_589_nm": 0.24, "abbe_number": 31, "onset_of_direct_absorption_at_1_per_μm_eV": 4.7, "onset_above_band_gap_eV": 0.1, "onset_of_direct_absorption_at_10_per_μm_eV": 4.75, "direct_absorption_at_589_nm_per_μm": 0, "efficiency_of_an_ideal_solar_cell_0.5_μm_thick_by_direct_absorption_percent": 0.0}, "structure": {"cell": {"a": 14.906, "b": 9.482, "c": 8.71, "beta": 93.88}, "sites": [["C", "4c", -0.0053, 0, 0.2331], ["C", "4c", 0.0125, 0.2523, 0.7454], ["C", "4c", 0.0479, 0.127, 0.8086], ["C", "4c", 0.0641, 0.2514, 0.354], ["C", "4c", 0.0708, 0.9968, 0.3348], ["C", "4c", 0.1054, 0.1238, 0.3926], ["C", "4c", 0.1288, 0.1311, 0.92], ["C", "4c", 0.1299, 0.6896, 0.1123], ["C", "4c", 0.1406, 0.5321, 0.0725], ["C", "4c", 0.148, 0.6645, 0.8574], ["C", "4c", 0.213, 0.5959, 0.6125], ["C", "4c", 0.2123, 0.705, 0.7379], ["H", "4c", 0.033, 0.9027, 0.8153], ["H", "4c", 0.047, 0.3511, 0.773], ["H", "4c", 0.0602, 0.7148, 0.1345], ["H", "4c", 0.0765, 0.4753, 0.0723], ["H", "4c", 0.0776, 0.6592, 0.8084], ["H", "4c", 0.0914, 0.3476, 0.4049], ["H", "4c", 0.1025, 0.8974, 0.3686], ["H", "4c", 0.1091, 0.1682, 1.0319], ["H", "4c", 0.1589, 0.0272, 0.9381], ["H", "4c", 0.1743, 0.7244, 0.2094], ["H", "4c", 0.1788, 0.2053, 0.8821], ["H", "4c", 0.1902, 0.4779, 0.1491], ["H", "4c", 0.1944, 0.8085, 0.6897], ["H", "4c", 0.2225, 0.4882, 0.6542], ["H", "4c", 0.2209, 0.2113, 0.2029], ["O", "4c", 0.1553, 0.7627, 0.9786], ["O", "4c", 0.1729, 0.5328, 0.9221], ["O", "4c", 0.2148, 0.2756, 0.5796], ["S", "4c", 0.2015, 0.1264, 0.5278], ["Cl", "4c", 0.1073, 0.5994, 0.4997]], "relaxed_in": "r²SCAN+rVV10", "starting_structure": "a measured one from the Crystallography Open Database"}, "ground_state": {"method": "r²SCAN+rVV10", "program": "dft", "energy_above_hull_meV_per_atom": 225, "magnetic_order": "none"}, "notes_on_the_results": {"notes": ["Every transition is moved up by 0.93 eV, which makes the least direct gap 4.70 eV, as in HSE06. The band gap in HSE06 is 4.60 eV, and without phonons nothing is absorbed between the two.", "The transition across r²SCAN+rVV10's least direct gap, at Γ, is weak: its Kane energy 2|p|²/m is 0.98 eV, as a mean over polarisations. The first transition at that point whose mean Kane energy is 1 eV or more lies 0.94 eV higher. But absorption is strong just above that gap, so the transition across the least direct gap doesn't describe the edge.", "Some polarisation reaches 1 per μm at 4.70 eV, and at 5.23 eV all of them do, a spread of 0.53 eV. The first polarisation lies at 20° from a and the last at 38° from a, 59° apart.", "Up to 12 eV, the mean ε₂, smoothed by 0.1 eV, has peaks of 1.4 at 4.9 eV, 3.2 at 5.9 eV, 1.1 at 8.2 eV and 2.5 at 10.4 eV.", "The remaining notes are on the crystal's structure and ground state.", "Its volume ends 5% smaller than in the measured structure from which it began. The calculation leaves out thermal and zero-point expansion."]}, "run_times": {"this_property": ["HSE06 single point with band energies (64 atoms, 12 k-points, bands at 4 k-points): 2.4 min on 16 vCPUs (Intel Xeon).", "r²SCAN+rVV10 single point with independent-particle optics (64 atoms, 30 k-points, 15-point k-mesh for the optics, 245 bands, k·p interpolation between the k-points): 36 s on 16 vCPUs (AMD EPYC).", "r²SCAN+rVV10 single point with independent-particle optics (64 atoms, 30 k-points, 1 k-point for the optics, 96 empty bands): 32 s on 16 vCPUs (AMD EPYC).", "Together these used 57 vCPU-minutes."]}}